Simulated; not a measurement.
{"formula": "Cu4W3MoO16", "space_group": "P1", "property": "effective masses", "method": {"name": "r²SCAN without spin–orbit coupling or phonons, as the bare bands' conductivity masses, averaged over each edge's carriers at 300 K", "program": "The DFT code and BoltzTraP2 26.3.1"}, "notes": ["A carrier's mass is the harmonic mean over directions.", "The distance to the next band is the least at one k-point, among the states within 0.1 eV of the edge.", "Spin–orbit coupling on its heavy atoms can change the masses markedly.", "The moments are held in their order, which a real crystal may have lost at 300 K. Another order, even of nearly the same energy, can halve or double a heavy mass.", "Values are capped at 50 mₑ. A heavier mass is only rough, and the interpolation's noise can make it far too light.", "The calculated cell is nearly 4 copies of a smaller one. That folds the bands, so the next band can be the same one, brought from another wavevector.", "The remaining notes are on the crystal's structure and ground state.", "r²SCAN can choose the wrong magnetic order, or give one to a crystal that really has none."], "caution": "Some of these results are doubtful; see the notes after them.", "values": {"electron_mass_mₑ": 9.8, "electron_masses_by_direction_mₑ": {"at 7° from the normal to the bc plane": 4.5, "at 8° from b": 16, "at 6° from the normal to the ab plane": "over 50"}, "electron_density_of_states_mass_mₑ": 8.6, "effective_density_of_conduction_states_at_300_K_per_cm3": 6.3e+20, "distance_to_the_next_conduction_band_of_its_spin_eV": 0.03, "hole_mass_mₑ": 7.5, "hole_masses_by_direction_mₑ": {"at 17° from [01−1]": 4.2, "at 19° from [1−1−1]": 8.3, "at 25° from the normal to the bc plane": 22}, "hole_density_of_states_mass_mₑ": 9.0, "effective_density_of_valence_states_at_300_K_per_cm3": 6.8e+20, "distance_to_the_next_valence_band_of_its_spin_eV": 0.01}, "structure": {"cell": {"a": 4.87, "b": 6.987, "c": 8.051, "alpha": 102.51, "beta": 93.27, "gamma": 90.29}, "sites": [["Cu", "1a", 0, 0, 0], ["Cu", "1a", 0.003, 0.499, 0.4964], ["Cu", "1a", 0.4955, 0.8369, 0.1461], ["Cu", "1a", 0.4967, 0.3374, 0.6446], ["W", "1a", -0.0064, 0.9919, 0.4745], ["W", "1a", 0.5037, 0.8444, 0.6709], ["W", "1a", 0.5045, 0.3455, 0.1725], ["Mo", "1a", -0.0068, 0.4924, 0.9719], ["O", "1a", 0.1522, 0.241, 0.5148], ["O", "1a", 0.1505, 0.7405, 0.0158], ["O", "1a", 0.1969, 0.9827, 0.7258], ["O", "1a", 0.198, 0.4817, 0.2283], ["O", "1a", 0.2955, 0.3543, 0.92], ["O", "1a", 0.3008, 0.854, 0.4202], ["O", "1a", 0.3447, 0.0952, 0.1301], ["O", "1a", 0.3447, 0.5952, 0.6308], ["O", "1a", 0.6784, 0.3671, 0.3756], ["O", "1a", 0.6737, 0.5848, 0.1188], ["O", "1a", 0.6784, 0.8682, 0.8737], ["O", "1a", 0.6773, 0.0861, 0.6193], ["O", "1a", 0.8185, 0.2507, 0.0266], ["O", "1a", 0.82, 0.7507, 0.5265], ["O", "1a", 0.817, 0.4684, 0.7718], ["O", "1a", 0.8191, 0.9673, 0.2717]], "relaxed_in": "r²SCAN", "starting_structure": "a calculated one from the Materials Project"}, "ground_state": {"method": "r²SCAN", "program": "dft", "energy_above_hull_meV_per_atom": 4, "magnetic_order": "antiferromagnetic"}, "notes_on_the_results": {"notes": ["Electrons: 4.45 mₑ at 7° from the normal to the bc plane, 16.0 at 8° from b and 54 at 6° from the normal to the ab plane, with a harmonic mean of 9.80. Their density-of-states mass, with all bands and valleys, is 8.56 mₑ. At the edge's own wavevector, the next band of its spin lies 0.03 eV higher. Among the states within 0.1 eV of the edge, that vertical distance is no smaller.", "The gap of these bands, 1.24 eV, is well under HSE06's, 3.40, but HSE06 can overstate the gaps of such compounds, so either may be the nearer.", "The remaining notes are on the crystal's structure and ground state.", "Without a U, the gap in r²SCAN of a compound with moments on an open d shell can be several times too narrow."], "on_the_method": {"known_error": "We have no test on magnets or on bands as narrow as its electrons' and holes', whose masses depend strongly on the functional, and whose real carriers often hop as small polarons."}}, "run_times": {"this_property": ["r²SCAN single point with band energies, 10 runs (48 atoms, 96 k-points, spin-polarised): from 79 s (bands at 1 k-point) to 5.5 min (bands at 160 k-points) on 16 vCPUs (AMD EPYC), summing to 38 min.", "BoltzTraP2, band interpolation and Boltzmann transport (48 atoms, 24 bands, 596 irreducible k-points): 10 s on 4 vCPUs (AMD EPYC).", "Together these used 10 vCPU-hours."]}}